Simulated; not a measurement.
{"formula": "SrCuMnTe3", "space_group": "P2_1/m", "property": "magnetic ground state among collinear orders", "method": {"name": "r²SCAN+rVV10", "program": "dft", "known_error": "On metals of V to Ni other than oxides and halides in our tests, it told rightly whether a magnet has a net moment or is an antiferromagnet in 82 of 96, made strong magnets' net moments 14% too large on average, and gave moments to 13 of 22 that have no magnetic order. Its competing phases and elements may have used any of our builds. Put on one zero, their energies agreed within 0.13 meV per atom in nine of ten, but about one magnetic run in fifty ended in another state."}, "notes": ["The moments are spins alone, and a site's is that within a sphere whose radius is about 0.4 of its atom's shortest bond.", "A label such as Te1 counts that element's sites, in the structure's order.", "The values with spin–orbit coupling rest on a further run, with no atom moved and the spins started along c. All the others leave it out.", "The polarisation is averaged over about 0.1 eV.", "Moments that are too large can reverse the polarisation's sign, as they do in iron.", "In our tests, without rVV10, r²SCAN made most magnetic metals' net moments too large, a few by over half. A weak moment can be several times too large, and even a large one may not be real."], "caution": "Some of these results are doubtful; see the notes after them.", "structure": {"cell": {"a": 8.686, "b": 4.173, "c": 9.348, "beta": 103.9}, "sites": [["Sr", "2e", 0.186, 0.25, 0.2484], ["Cu", "2e", 0.0654, 0.25, 0.5749], ["Mn", "2e", 0.6691, 0.25, 0.1492], ["Te", "2e", 0.1131, 0.25, 0.8687], ["Te", "2e", 0.5539, 0.25, 0.8433], ["Te", "2e", 0.7592, 0.25, 0.4604]], "relaxed_in": "r²SCAN+rVV10", "starting_structure": "a calculated one from the Alexandria database"}, "values": {"magnetic_order": "ferromagnetic", "kind_of_order_is_decided_in_this_method": true, "net_moment_μB_per_formula_unit": 4.13, "magnetisation_T": 0.29, "site_moments_μB": {"Cu": -0.03, "Mn": 4.21, "Te1": -0.05, "Te2": -0.08, "Te3": -0.04}, "spin_polarisation_at_fermi_level_percent": 81, "with_spin_orbit": {"sizes_of_spin_moments_μB": {"Mn": 4.22}, "net_spin_moment_μB_per_formula_unit": 4.2}, "without_it_on_the_same_k_points": {"sizes_of_spin_moments_μB": {"Mn": 4.21}, "net_spin_moment_μB_per_formula_unit": 4.14}, "list_of_orders": [{"order": "parallel spins", "energy_meV_per_magnetic_atom": 0}, {"order": "spins opposed in none of the Mn–Mn pairs at 4.10 Å, half at 7.27 Å and none at 7.89 Å", "energy_meV_per_magnetic_atom": 16.3}, {"order": "spins opposed in all of the Mn–Mn pairs at 4.10 Å, none at 7.27 Å and none at 7.89 Å", "energy_meV_per_magnetic_atom": 16.7}, {"order": "spins opposed in all of the Mn–Mn pairs at 4.10 Å, all at 7.27 Å and all at 7.89 Å", "energy_meV_per_magnetic_atom": 20}]}, "ground_state": {"method": "r²SCAN+rVV10", "program": "dft", "energy_above_hull_meV_per_atom": 74}, "notes_on_the_results": {"notes": ["By their coarse meshes of k-points, the list's energies can be several meV off.", "This is the lowest state found from ten collinear starts. The list's distances and energies, per Mn, are from rougher runs with fewer k-points, on the structure relaxed from parallel spins. With the two compared states relaxed and with the full k-points, the best other state of short period (spins opposed in all of the pairs at 4.10 Å, none at 7.27 Å and none at 7.89 Å) lies 15.0 meV per Mn higher. An order that turns over less often, as with two layers up and two down, or unevenly, as with one spin in four, lies closer to parallel spins, at +13.8 meV per Mn with the full k-points, but isn't counted as the best other state. The list leaves out further states, from +22 up.", "It isn't a half-metal: the minority spin has a gap of 0.72 eV, but the Fermi level lies 0.28 eV below it."]}}